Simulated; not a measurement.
{"formula": "Ba2Pt6InAl", "space_group": "R-3m", "property": "plasma frequency and Fermi velocity", "method": {"name": "r²SCAN", "program": "The DFT code and BoltzTraP2 26.3.1", "known_error": "In our tests on 28 metals, its plasma frequencies missed the measured ones by 13% in the median and were mostly too high, most of all in the magnets Fe and FeSn, at 1.7 and 2.6 times the measured."}, "notes": ["BoltzTraP2 interpolated the bands from 1810 irreducible k-points. The sums over the Fermi surface are at 300 K, without spin–orbit coupling. The plasma frequency is Drude's, unscreened. All electrons are taken to have one mean free path λ, which isn't calculated. Correlations that make electrons heavier are left out."], "values": {"plasma_frequency_eV": 2.26, "rms_fermi_velocity_1e5_m_per_s": 4.99, "resistivity_times_mean_free_path_1e-16_ohm_m2": 51.4, "lowest_plasma_frequency_eV": 1.05, "highest_plasma_frequency_eV": 2.67, "resistivity_times_mean_free_path_along_best_axis_1e-16_ohm_m2": 38.2, "resistivity_times_mean_free_path_along_worst_axis_1e-16_ohm_m2": 167}, "structure": {"cell": {"a": 6.801, "c": 17.256}, "sites": [["Ba", "6c", 0, 0, 0.2913], ["Pt", "18h", 0.1334, 0.8666, 0.1264], ["In", "3a", 0, 0, 0], ["Al", "3b", 0, 0, 0.5]], "relaxed_in": "r²SCAN", "starting_structure": "a calculated one from the Alexandria database"}, "ground_state": {"method": "r²SCAN", "program": "dft", "energy_above_hull_meV_per_atom": 80, "magnetic_order": "none"}, "notes_on_the_results": {"notes": ["The plasma frequency is 2.67 eV in the ab plane and 1.05 along c, with a root mean square of 2.26. On their own k-mesh, these sums have 0.18 states per eV and atom at the Fermi level.", "The resistivity times λ is 38.2 × 10⁻¹⁶ Ω m² in the ab plane and 167 along c, with a harmonic mean of 51.4.", "The remaining notes are on the crystal's structure and ground state.", "The crystal's relaxation began in space group C2/m with 10 atoms in the primitive cell, and ended within 0.03 Å of the higher symmetry of space group R-3m.", "Spin–orbit coupling takes the ground state's density of states at the Fermi level from 0.19 to 0.12 per eV per atom."]}, "run_times": {"this_property": ["r²SCAN single point with band energies, 8 runs (10 atoms, 192 k-points): from 14 s (bands at 100 k-points) to 47 s (bands at 282 k-points) on 16 vCPUs, summing to 4.0 min.", "BoltzTraP2, band interpolation and Boltzmann transport, 4 runs (10 atoms, 5 bands): from 3 s (100 irreducible k-points) to 14 s (1,810 irreducible k-points) on 4 vCPUs (AMD EPYC), summing to 25 s.", "Together these used 66 vCPU-minutes."]}}